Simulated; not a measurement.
{"formula": "CuInTeS", "space_group": "Cc", "property": "Seebeck coefficient against doping and temperature", "of": {"carriers": "holes"}, "method": {"name": "Boltzmann equation at a constant relaxation time, on r²SCAN's bands with spin–orbit coupling and without rVV10", "program": "The DFT code and BoltzTraP2 26.3.1", "known_error": "In our tests on 18 doped crystals with gaps under 1 eV in r²SCAN, it missed 76 measured coefficients by 24 μV/K in the median, and nine in ten by under 100."}, "notes": ["BoltzTraP2 interpolated the bands from 429 k-points that symmetry leaves distinct, and misses further points near the edges by about 2 meV.", "The undoped values hang on the gap, and the coefficient above all on the assumption that electrons and holes have the same relaxation time. At 300 K they hold only for a perfect crystal, since a real one's defects can outnumber so few carriers.", "Each mass is that of one parabolic band with as many holes and the same conductivity or Seebeck coefficient. Those are of the holes alone, and count the undoped crystal's own among them.", "The values without an axis are for grains of all orientations side by side. In so low a symmetry the axes are the conductivity's principal ones, which are found anew at each doping and temperature.", "While one sign of carrier conducts, the coefficient depends on how the relaxation time changes with energy, and not on its length. The second set of values has scattering in proportion to the density of states, which in doped crystals missed measurements by more, nearly always falling short, and sometimes had the wrong sign.", "Doping only moves the Fermi level in the static crystal's bands, which is crude at 10²¹ per cm³. Phonon drag and polarons are left out, and whether the crystal can be so doped or so heated isn't calculated.", "The remaining notes are on the crystal's structure and ground state.", "r²SCAN+rVV10 puts Cu's and Ag's filled d levels too high, so such a compound's gap is typically 0.6 to 1.1 eV too narrow, and can close."], "caution": "Some of these results are doubtful; see the notes after them.", "structure": {"cell": {"a": 8.259, "b": 8.261, "c": 7.165, "beta": 125.06}, "sites": [["Cu", "4a", 0, 0.0969, 0], ["In", "4a", 0.0433, 0.3608, 0.5004], ["Te", "4a", 0.379, 0.1437, 0.2488], ["S", "4a", 0.4136, 0.3882, 0.7514]], "relaxed_in": "r²SCAN+rVV10", "starting_structure": "a calculated one from the Open Quantum Materials Database"}, "values": {"net_doping_per_cm3": [1e+18, 1e+19, 1e+20, 1e+21], "seebeck_coefficient_microvolt_per_K": {"300 K": [498, 308, 154, 65], "600 K": [314, 439, 259, 117], "900 K": [-137, 309, 322, 154]}, "seebeck_coefficient_with_scattering_by_density_of_states_microvolt_per_K": {"300 K": [389, 204, 75, 27], "600 K": [-415, 174, 154, 53], "900 K": [-235, -302, 106, 78]}, "seebeck_coefficient_by_axis_microvolt_per_K": {"best conducting": {"300 K": [486, 297, 148, 63], "600 K": [324, 432, 253, 115], "900 K": [-137, 312, 317, 153]}, "second": {"300 K": [493, 303, 151, 66], "600 K": [313, 436, 258, 117], "900 K": [-144, 304, 320, 154]}, "third": {"300 K": [528, 335, 167, 67], "600 K": [303, 453, 269, 120], "900 K": [-130, 312, 329, 157]}}, "conductivity_over_relaxation_time_1e18_per_ohm_m_s": {"300 K": [0.034, 0.33, 3.1, 27], "600 K": [0.043, 0.3, 2.9, 27], "900 K": [0.36, 0.36, 2.7, 25]}, "conductivity_over_relaxation_time_by_axis_1e18_per_ohm_m_s": {"best conducting": {"300 K": [0.044, 0.43, 3.7, 32], "600 K": [0.051, 0.36, 3.5, 30], "900 K": [0.42, 0.42, 3.2, 28]}, "second": {"300 K": [0.034, 0.33, 3.0, 27], "600 K": [0.042, 0.29, 2.8, 26], "900 K": [0.36, 0.36, 2.6, 24]}, "third": {"300 K": [0.022, 0.23, 2.4, 24], "600 K": [0.035, 0.24, 2.4, 23], "900 K": [0.31, 0.31, 2.3, 22]}}, "undoped_seebeck_coefficient_microvolt_per_K": {"300 K": -560, "600 K": -274, "900 K": -180}, "undoped_seebeck_coefficient_with_scattering_by_density_of_states_microvolt_per_K": {"300 K": -719, "600 K": -342, "900 K": -217}, "undoped_seebeck_coefficient_by_axis_microvolt_per_K": {"best conducting": {"300 K": -558, "600 K": -272, "900 K": -180}, "second": {"300 K": -551, "600 K": -277, "900 K": -185}, "third": {"300 K": -572, "600 K": -275, "900 K": -173}}, "undoped_conductivity_over_relaxation_time_1e18_per_ohm_m_s": {"300 K": 0.00032, "600 K": 0.059, "900 K": 0.42}, "undoped_conductivity_over_relaxation_time_by_axis_1e18_per_ohm_m_s": {"best conducting": {"300 K": 0.00038, "600 K": 0.069, "900 K": 0.49}, "second": {"300 K": 0.00031, "600 K": 0.058, "900 K": 0.42}, "third": {"300 K": 0.00026, "600 K": 0.05, "900 K": 0.36}}, "undoped_carriers_of_each_sign_per_cm3": {"300 K": 1100000000000000.0, "600 K": 2.3e+17, "900 K": 2e+18}, "fermi_level_below_the_valence_band_top_eV": {"300 K": [-0.07, -0.01, 0.07, 0.24], "600 K": [-0.22, -0.11, 0.02, 0.22], "900 K": [-0.34, -0.23, -0.05, 0.19]}, "conductivity_mass_in_electron_masses": {"300 K": [0.84, 0.86, 0.92, 1.0], "600 K": [0.95, 0.95, 0.97, 1.1], "900 K": [1.0, 1.0, 1.0, 1.1]}, "seebeck_mass_in_electron_masses": {"300 K": [1.0, 1.1, 1.4, 2.2], "600 K": [1.6, 1.6, 1.7, 2.2], "900 K": [1.9, 1.9, 1.9, 2.1]}, "highest_power_factor_over_relaxation_time_1e10_W_per_m_K2_s": {"300 K": 12, "600 K": 36, "900 K": 59}, "doping_at_that_power_factor_per_cm3": {"300 K": 1e+21, "600 K": 1e+21, "900 K": 1e+21}, "seebeck_coefficient_at_that_power_factor_microvolt_per_K": {"300 K": 65, "600 K": 117, "900 K": 154}, "with_a_coefficient_of_at_least_100_microvolt_per_K": {"highest_power_factor_over_relaxation_time_1e10_W_per_m_K2_s": {"300 K": 9.4}, "doping_at_that_power_factor_per_cm3": {"300 K": 3e+20}, "seebeck_coefficient_at_that_power_factor_microvolt_per_K": {"300 K": 101}}, "gap_of_these_bands_eV": 0.43}, "ground_state": {"method": "r²SCAN+rVV10", "program": "dft", "energy_above_hull_meV_per_atom": 23, "magnetic_order": "none"}, "notes_on_the_results": {"notes": ["The undoped crystal's own electrons and holes change the coefficient by 10 μV/K or more up to 10¹⁸ per cm³ at 600 K and up to 10¹⁹ at 900 K, and the second set's often at heavier doping and lower temperature too. Those values, of which some even have their sign reversed, hang on the gap, and on giving electrons and holes the same relaxation time. r²SCAN usually makes a gap too narrow. HSE06 gives these bands a gap of 1.00 eV.", "The bands have a gap of 0.43 eV, against a gap of 0.49 eV without spin–orbit coupling.", "Within 0.3 eV of their top, the valence bands have maxima at a point near k = (0.01, 0.04, −0.02) (one valley, in one spin–orbit branch) and at Γ (one valley, 0.23 eV lower). Here k is in the reciprocal axes of the conventional cell. Valleys with a barrier of under 15 meV between them count as one. Where the coupling parts the spins, a valley that is named for a point may lie beside it.", "The highest power factor is sought among the dopings of 10¹⁷ to 10²¹ per cm³ that give the coefficient the carriers' own sign, and leave the Fermi level within 0.5 eV of the gap. At 300, 600 and 900 K it is still rising at one of those limits. At 300 K its coefficient is under 100 μV/K in size, so the carriers' own conduction of heat would leave a poor thermoelectric."]}, "run_times": {"this_property": ["r²SCAN single point, 2 runs (8 atoms): 14 s (60 k-points) and 25 s (200 k-points) on 4 vCPUs (AMD EPYC).", "r²SCAN single point with band energies (8 atoms, 128 k-points, bands at 172 k-points): 15 s on 16 vCPUs (Intel Xeon).", "r²SCAN single point with band energies (8 atoms, 128 k-points, bands at 5 k-points): 21 s on 4 vCPUs (AMD EPYC).", "r²SCAN+SOC single point with band energies, 4 runs (8 atoms, 100 k-points): from 31 s (bands at 63 k-points) to 65 s (bands at 176 k-points) on 16 vCPUs (AMD EPYC), summing to 3.1 min.", "BoltzTraP2, band interpolation and Boltzmann transport (8 atoms, 12 bands, 429 irreducible k-points): 30 s on 4 vCPUs (AMD EPYC).", "BoltzTraP2, band interpolation and search for valleys (8 atoms, 12 bands, 429 irreducible k-points): 24 s on 4 vCPUs (AMD EPYC).", "Together these used 61 vCPU-minutes."]}}